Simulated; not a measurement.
{"formula": "Y4IrIn3", "space_group": "P4/mmm", "property": "optical response and colour of a metal", "method": {"name": "r²SCAN", "program": "dft", "known_error": "In our tests on 21 metals, its reflectance near 633 nm missed the measured one by 4 percentage points in the median, but by 19 to 28 in copper, TiN and AuAl₂, and in an earlier test by 38 in VN."}, "notes": ["The spectrum is that of independent particles, without local fields or spin–orbit coupling. The free electrons' damping isn't calculated, but taken as 0.1 eV. The transitions between bands are smeared by 0.1 eV, and their lifetimes, which would smooth peaks and dips, are left out.", "A reflectance is a flat surface's at normal incidence, and the colour is that of its mirror reflection in daylight. They and ε are means over polarisations. The film is free-standing and has that mean ε, and the sunlight is AM1.5G. The sphere is far smaller than the wavelength, and a value for a range is a mean over photon energy. The dip is the lowest clear local minimum from 390 to 750 nm, and its place is only rough.", "These are the figures of the magnetic order that is given, and can change much with that order. The plasma energy and colour can be far off if the moments are false.", "The lowest plasmon is taken as the first energy at which ε₁ rises through zero with an ε₂ under 2, or under 5 if that zero is sharp. The strongest peak of energy loss can lie far higher. Over 8 eV ε₁ often grazes zero, so the plasmon can be many eV wide, and another zero could have counted. Its energy hasn't been tested against measurement."], "caution": "The crystal's structure or ground state is in some doubt; see the notes after the results.", "structure": {"cell": {"a": 3.462, "c": 16.622}, "sites": [["Y", "2g", 0, 0, 0.1001], ["Y", "2g", 0, 0, 0.3679], ["Ir", "1c", 0.5, 0.5, 0], ["In", "1d", 0.5, 0.5, 0.5], ["In", "2h", 0.5, 0.5, 0.238]], "relaxed_in": "r²SCAN", "starting_structure": "a calculated one from the Alexandria database"}, "values": {"unscreened_plasma_energy_of_free_electrons_eV": 3.8, "least_unscreened_plasma_energy_over_polarisations_eV": 2.68, "polarisation_of_plasmon_and_onset": "across c", "lowest_plasmon_eV": 12.4, "interband_onset_eV": null, "reflectance_percent": {"450 nm": 52, "550 nm": 50, "633 nm": 49, "650 nm": 50}, "permittivity_at_633_nm": {"ε1": 1.4, "ε2": 16}, "dip_in_reflectance": {"wavelength_nm": 590, "reflectance_percent": 49}, "interband_ε2": {"0.5 eV": 53, "0.75 eV": 36, "1 eV": 29, "1.25 eV": 26, "1.5 eV": 21, "2 eV": 16, "3 eV": 12, "5 eV": 8.3}, "colour_CIELAB": {"L*": 76, "a*": -2, "b*": -2, "C*": 3}, "sunlight_absorbed_by_an_opaque_piece_percent": 43, "daylight_through_a_10_nm_film_percent": 25, "width_of_hyperbolic_range_eV": 0.0, "absorption_of_a_small_sphere_in_water_um2_per_um3": {"400 to 700 nm": 17, "700 to 1350 nm": 6.4}, "mean_interband_ε2_from_800_to_2500_nm": 31}, "ground_state": {"method": "r²SCAN", "program": "dft", "energy_above_hull_meV_per_atom": 39, "magnetic_order": "ferrimagnetic", "kind_of_order_is_decided_in_this_method": false}, "notes_on_the_results": {"notes": ["The free electrons' plasma energy is 3.80 eV (4.2 across c and 2.7 along c). The plasmon is given for light polarised across c, where the crystal conducts best. That polarisation's ε₁ first rises through zero at 1.76 eV, but with an ε₂ of 17 that is too damped to count as a plasmon. The lowest zero that is sharp, or has little loss, is the plasmon at 12.40 eV.", "For light polarised across c, the ε₂ of the transitions between bands is already over 1 at 0.3 eV, the lowest energy that is looked at, so no onset is given. A clear window, in which it stays under 1 just above the plasmon, is looked for only where the plasmon lies under 5 eV.", "At 633 nm, by axis, ε is 2.5 + 16i across c and −0.87 + 16i along c. Depending on the polarisation, it reflects 48% across c and 51% along c, a contrast of 4 points by the unrounded values.", "The absorption of a small sphere of it in water has no strong, clear peak between 0.5 and 5 eV, but rises to 63 μm² per μm³ by 5 eV. The sphere's plasmon needs ε₁ near −3.5 and a small ε₂.", "From 3.59 eV to 4.66 eV, ε₁ is negative for one polarisation and positive for another, and that is the widest of several such stretches. But to count as hyperbolic it has to be larger in size than ε₂ in both, and no such range is 0.05 eV wide. Within that stretch it comes nearest at 4.32 eV, where ε is −2.7 + 10i across c and 2.4 + 9.3i along c.", "The remaining notes are on the crystal's structure and ground state.", "DFT often gives a metal weak moments that the real one lacks, so this one's may not be real."]}, "run_times": {"this_property": ["r²SCAN single point with independent-particle optics (8 atoms, 400 k-points, 134 bands, k·p interpolation between the k-points, spin-polarised): 3.1 min on 4 vCPUs (AMD EPYC)."]}}